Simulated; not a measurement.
{"formula": "VO(PO4)", "space_group": "P4_2/mbc", "property": "band gap", "method": {"name": "HSE06, without phonons or spin–orbit coupling, but for the values that name the coupling", "program": "dft", "known_error": "In our tests on 25 oxides of early transition metals to which it gave 2 to 4 eV, HSE06 missed the measured gap, mostly an edge of absorption, by 0.4 eV on average, and was usually too wide."}, "values": {"band_gap_eV": 3.42, "gap_type": "direct", "valence_top_at": "Γ", "conduction_bottom_at": "Γ", "least_direct_gap_eV": 3.42, "band_gap_with_spin_orbit_eV": 3.42}, "structure": {"cell": {"a": 9.094, "c": 8.648}, "sites": [["V", "8h", 0.092, 0.2492, 0], ["P", "4b", 0, 0, 0.25], ["P", "4d", 0, 0.5, 0.25], ["O", "8h", 0.2528, 0.3092, 0], ["O", "16i", 0.0042, 0.6378, 0.149], ["O", "16i", 0.0968, 0.0992, 0.1495]], "relaxed_in": "r²SCAN", "starting_structure": "a calculated one from the Materials Project"}, "ground_state": {"method": "r²SCAN", "program": "dft", "energy_above_hull_meV_per_atom": 11, "band_gap_eV": 2.12, "magnetic_order": "none"}, "notes_on_the_results": {"notes": ["Spin–orbit coupling doesn't change the gap in r²SCAN on this structure, and so is taken not to change HSE06's.", "The remaining notes are on the crystal's structure and ground state.", "The crystal lies 11 meV per atom above another structure of this formula, a measured one (COD 1526138) in space group Pnma."]}, "run_times": {"this_property": ["HSE06 single point with band energies (56 atoms, 3×3×3 k-mesh, bands at 5 k-points): 47 s on 32 vCPUs (AMD EPYC).", "r²SCAN+SOC single point with band energies (56 atoms, 3×3×3 k-mesh, with a search for the band edges over many further k-points): 42 s on 16 vCPUs (AMD EPYC).", "Together these used 36 vCPU-minutes.", "Of these, the runs added for a study of the band edges with spin–orbit coupling (methods run: r²SCAN+SOC) used 11 vCPU-minutes.", "A calculation may also rest on runs that weren't added for it."]}}